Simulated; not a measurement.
{"formula": "HfPd6Ga", "space_group": "P4/mmm", "property": "optical response and colour of a metal", "method": {"name": "r²SCAN", "program": "dft", "known_error": "In our tests on 21 metals, its reflectance near 633 nm missed the measured one by 4 percentage points in the median, but by 19 to 28 in copper, TiN and AuAl₂, and in an earlier test by 38 in VN."}, "notes": ["The spectrum is that of independent particles, without local fields or spin–orbit coupling. The free electrons' damping isn't calculated, but taken as 0.1 eV. The transitions between bands are smeared by 0.1 eV, and their lifetimes, which would smooth peaks and dips, are left out.", "A reflectance is a flat surface's at normal incidence, and the colour is that of its mirror reflection in daylight. They and ε are means over polarisations. The film is free-standing and has that mean ε, and the sunlight is AM1.5G. The sphere is far smaller than the wavelength, and a value for a range is a mean over photon energy.", "The lowest plasmon is taken as the first energy at which ε₁ rises through zero with an ε₂ under 2, or under 5 if that zero is sharp."], "caution": "The crystal's structure or ground state is in some doubt; see the notes after the results.", "values": {"unscreened_plasma_energy_of_free_electrons_eV": 3.68, "least_unscreened_plasma_energy_over_polarisations_eV": 3.42, "polarisation_of_plasmon_and_onset": "none, as they are those of the mean ε", "lowest_plasmon_eV": null, "interband_onset_eV": null, "reflectance_percent": {"450 nm": 64, "550 nm": 58, "633 nm": 56, "650 nm": 56}, "permittivity_at_633_nm": {"ε1": 10, "ε2": 30}, "interband_ε2": {"0.5 eV": 21, "0.75 eV": 22, "1 eV": 23, "1.25 eV": 28, "1.5 eV": 28, "2 eV": 30, "3 eV": 16, "5 eV": 8.4}, "colour_CIELAB": {"L*": 81, "a*": 0, "b*": -4, "C*": 4}, "sunlight_absorbed_by_an_opaque_piece_percent": 43, "daylight_through_a_10_nm_film_percent": 13, "width_of_hyperbolic_range_eV": 0.0, "absorption_of_a_small_sphere_in_water_um2_per_um3": {"400 to 700 nm": 9.8, "700 to 1350 nm": 3.4}, "mean_interband_ε2_from_800_to_2500_nm": 24}, "structure": {"cell": {"a": 3.958, "c": 7.783}, "sites": [["Hf", "1a", 0, 0, 0], ["Pd", "1c", 0.5, 0.5, 0], ["Pd", "1d", 0.5, 0.5, 0.5], ["Pd", "4i", 0, 0.5, 0.2546], ["Ga", "1b", 0, 0, 0.5]], "relaxed_in": "r²SCAN", "starting_structure": "a guess, made by putting other elements into another crystal's structure, and relaxing or resizing it with learned potentials"}, "ground_state": {"method": "r²SCAN", "program": "dft", "energy_above_hull_meV_per_atom": 1, "magnetic_order": "none"}, "notes_on_the_results": {"notes": ["The free electrons' plasma energy is 3.68 eV (3.8 across c and 3.4 along c). The mean ε₁ first rises through zero at 0.60 eV, but with an ε₂ of 28 that is too damped to count as a plasmon. The mean ε has no plasmon up to 24 eV.", "Up to 8 eV, the mean ε₂ of the transitions between bands has a local peak of 32 at 2.4 eV. It is already over 1 at 0.3 eV, the lowest energy that is looked at, so no onset is given.", "The absorption of a small sphere of it in water has no strong, clear peak between 0.5 and 5 eV, but rises to 65 μm² per μm³ by 5 eV. The sphere's plasmon needs ε₁ near −3.5 and a small ε₂.", "From 2.44 eV to 2.60 eV, ε₁ is negative for one polarisation and positive for another, and that is the widest of several such stretches. But to count as hyperbolic it has to be larger in size than ε₂ in both, and no such range is 0.05 eV wide. Within that stretch it comes nearest at 2.52 eV, where ε is −4.7 + 31i across c and 2.8 + 28i along c.", "The remaining notes are on the crystal's structure and ground state.", "Learned potentials relaxed some other structures of this formula and put them higher, and DFT didn't calculate them, so one may still be lower."]}, "run_times": {"this_property": ["r²SCAN single point with independent-particle optics (8 atoms, 486 k-points, 147 bands, k·p interpolation between the k-points): 2.9 min on 4 vCPUs (AMD EPYC)."]}}